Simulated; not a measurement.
{"formula": "MgGeSb2", "space_group": "I-42d", "property": "point defect", "of": {"defect": "Mg on Ge's site"}, "method": {"name": "HSE06 supercell at one k-point, with the atoms held where r²SCAN+rVV10 left them after a search in PBEsol, and corrected for its size", "program": "VASP 6.6.1, with our DFT code for the band gap and the permittivities, our DFT code for the step to the valence-band top, our DFT code for the search for higher spins, and pydefect 0.10.1 for the correction", "known_error": "This sort of defect wasn't checked systematically, but donors' levels deeper than 0.1 eV were 0.3 eV from measured ones on average, and anion vacancies' 0.5 eV. Any check of this hybrid's levels against measurement, here or in the notes, used r²SCAN's step from the supercell's highest filled level to the valence-band top. None was repeated with the hybrid's own step, which is used here. That step is calculated in our DFT code, and is taken to be the same in VASP."}, "notes": ["Charges from 0 to −2 were calculated, in a supercell of 48 atoms whose images lie 11.8 Å apart. There, at one mean-value k-point, away from Γ, VASP relaxed eight defect structures with PBEsol, and then, with r²SCAN+rVV10, the best at each charge that the defect held. A relaxation stops, often at its first step in the second functional, once it is predicted to gain under 4 meV more in the first or 8 meV in the second, and that gain is counted. One that runs out of steps may have up to 50 meV left. The size correction (after Kumagai and Oba) uses a static permittivity of 14.1 to 14.9 by axis.", "This Mg has no valence electron left to give once the defect's charge is −2, so at 0 the further holes are on the host's atoms. Only the nearest neighbours are listed, so longer bonds may be left out.", "The remaining notes are on the crystal's structure and ground state.", "Without spin–orbit coupling, a narrow gap in r²SCAN+rVV10 of a compound of Sb, Te, Hg or Tl can be too wide as well as too narrow.", "With spin–orbit coupling a gap in r²SCAN+rVV10 is usually too narrow, so it needn't be nearer the real one than the gap without."], "caution": "Some of these results are doubtful; see the notes after them.", "structure": {"cell": {"a": 6.41, "c": 12.089}, "sites": [["Mg", "4a", 0, 0, 0], ["Ge", "4b", 0, 0, 0.5], ["Sb", "8d", 0.2717, 0.25, 0.125]], "relaxed_in": "r²SCAN+rVV10", "starting_structure": "a calculated one from the Alexandria database"}, "values": {"host_band_gap_eV": 1.0, "stable_charges": [0, -1, -2], "further_charges_may_be_stable": true, "transition_levels": [{"charges": "0/-1", "above_valence_band_eV": null, "below_conduction_band_eV": null}, {"charges": "-1/-2", "above_valence_band_eV": null, "below_conduction_band_eV": null}]}, "ground_state": {"method": "r²SCAN+rVV10", "program": "our DFT code", "energy_above_hull_meV_per_atom": 94, "magnetic_order": "none"}, "notes_on_the_results": {"notes": ["VASP then ran HSE06 on three of the defect's structures and on the perfect cell, with the atoms held. Those are the states that were stable in r²SCAN or might become so, and the hybrid hasn't tested any other charge. The valence-band top is the perfect cell's highest level, moved by HSE06's own step from its k-point to the true top, and the gap of 1.0 eV is HSE06's by our DFT code. These values leave out spin–orbit coupling, which narrows the ground state's gap by 0.16 eV. The step from the perfect cell's highest filled level to the valence-band top is 0.39 eV, by two HSE06 runs in our DFT code on r²SCAN+rVV10's structures: the perfect supercell at its one k-point, and the crystal's own cell on a k-mesh. Having only one k-point shifts that level, usually downwards through the exact exchange, and counting the step from it cancels that error.", "A carrier is widely spread in the hybrid. In so small a cell its exchange with itself and the size correction then make its level too deep, so that isn't settled. In our tests such acceptors came out 0.15 to 0.35 eV deeper than measured.", "As the Fermi level rises through the gap, the defect's charge goes from 0 to −1, then −2. (0/−1) isn't settled, and came out 0.04 eV above the valence-band top and 0.96 eV below the conduction-band bottom. (−1/−2) isn't settled, and came out 0.32 eV above the valence-band top and 0.68 eV below the conduction-band bottom. No positive state was found to be stable in the gap.", "Counting from the valence-band top, the study from r²SCAN+rVV10's energies, in the same gap, has (0/−1) not settled; (−1/−2) at 0.22 eV.", "At a charge of −2, it has 4 Sb at 2.74 Å, where Ge had 4 Sb at 2.64 Å. At a charge of −1, with one unpaired electron and 39% of the atoms' spin on two Sb, it has 4 Sb at 2.73 to 2.79 Å, where Ge had 4 Sb at 2.64 Å. At a charge of 0, it has 4 Sb at 2.72 to 2.83 Å, where Ge had 4 Sb at 2.64 Å.", "Where a closed shell's last filled and first empty orbitals lay close in energy and were at least partly localised, our DFT code relaxed it in r²SCAN+rVV10 both without spin and as a triplet. For the charge of 0, where they lay 0.19 eV apart, the triplet lies 0.06 eV higher than the closed shell. So the spin at 0 is unsure in r²SCAN+rVV10. Our DFT code then ran HSE06 on both spins, each held at its own structure in r²SCAN+rVV10. In HSE06 the triplet at 0 is 0.04 eV higher than the closed shell. That is too near for HSE06 to settle the spin. No state with opposed spins and no net moment was sought.", "At a charge of 0 and −1 a carrier has a wide orbital, which in so small a cell gains up to 0.09 eV too much by exchange with itself, so it may be bound that much less.", "No run was made at a positive charge, since the search stops where PBEsol shows no level of the defect's own for more holes, so such a state isn't ruled out."]}, "run_times": {"this_property": ["Our DFT code, r²SCAN single point, 2 runs (8 atoms): 8 s (36 k-points) and 11 s (147 k-points) on 4 vCPUs (AMD EPYC).", "Our DFT code, r²SCAN single point with band energies, 2 runs (8 atoms, 5×5×5 k-mesh): 9 s (bands at 7 k-points) and 21 s (bands at 61 k-points) on 4 vCPUs (AMD EPYC).", "Our DFT code, HSE06 single point with band energies (8 atoms, 75 k-points, bands at 3 k-points): 64 s on 16 vCPUs (AMD EPYC).", "Our DFT code, r²SCAN single point with band energies (8 atoms, 75 k-points, bands at 4 k-points): 7 s on 4 vCPUs (AMD EPYC).", "Our DFT code, r²SCAN DFPT Γ-point phonons, permittivity and Born charges with their ground state (8 atoms, 147 k-points, further k-points of its own for the field's response): 59 s on 16 vCPUs (AMD EPYC).", "pydefect, finite-size charge corrections, 9 runs: 2 to 3 s each on 4 vCPUs (AMD EPYC), summing to 23 s.", "Our DFT code, r²SCAN+rVV10 relaxation of a supercell's atoms, to compare its spins, 2 runs (48 atoms, 1 k-point): 35 s (2 steps) and 2.1 min (spin-polarised, 4 steps) on 4 vCPUs (Intel Xeon).", "Our DFT code, HSE06 single point of a supercell, to compare its spins, 2 runs (48 atoms, 1 k-point): 91 s and 2.7 min (spin-polarised) on 4 vCPUs (Intel Xeon).", "Our DFT code, HSE06 single point of the perfect supercell for the step to the valence-band top (48 atoms, 1 k-point): 10 s on 16 vCPUs (Intel Xeon).", "Our DFT code, HSE06 single point with band edges for the step to the valence-band top (8 atoms, 100 k-points): 11 s on 16 vCPUs (Intel Xeon).", "Its runs, timed or not, include those on the perfect crystal, and the semilocal search for the defect's structures."]}}